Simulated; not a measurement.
{"formula": "Ta5Cr4Ru", "space_group": "P4/mmm", "property": "plasma frequency and Fermi velocity", "method": {"name": "r²SCAN", "program": "The DFT code and BoltzTraP2 26.3.1", "known_error": "In our tests on 28 metals, its plasma frequencies missed the measured ones by 13% in the median and were mostly too high, most of all in the magnets Fe and FeSn, at 1.7 and 2.6 times the measured."}, "notes": ["BoltzTraP2 interpolated the bands from 891 irreducible k-points. The sums over the Fermi surface are at 300 K, without spin–orbit coupling. The plasma frequency is Drude's, unscreened. All electrons are taken to have one mean free path λ, which isn't calculated. Correlations that make electrons heavier are left out.", "These are the figures of the magnetic order that is given, and can change much with that order.", "The remaining notes are on the crystal's structure and ground state.", "r²SCAN puts the magnetic metals Cr, Fe and Co too low in energy beside many of their compounds, so one that has been made can seem unstable, most of all where that element is among its competing phases.", "r²SCAN can give a metal moments that are too large, or that the real one lacks, and can choose the wrong order."], "caution": "The crystal's structure or ground state is in some doubt; see the notes after the results.", "values": {"plasma_frequency_eV": 4.56, "rms_fermi_velocity_1e5_m_per_s": 4.54, "resistivity_times_mean_free_path_1e-16_ohm_m2": 11.7, "lowest_plasma_frequency_eV": 3.32, "highest_plasma_frequency_eV": 5.07, "resistivity_times_mean_free_path_along_best_axis_1e-16_ohm_m2": 9.24, "resistivity_times_mean_free_path_along_worst_axis_1e-16_ohm_m2": 25.0}, "structure": {"cell": {"a": 3.095, "c": 15.612}, "sites": [["Ta", "1a", 0, 0, 0], ["Ta", "2g", 0, 0, 0.1998], ["Ta", "2g", 0, 0, 0.3952], ["Cr", "2h", 0.5, 0.5, 0.1002], ["Cr", "2h", 0.5, 0.5, 0.2992], ["Ru", "1d", 0.5, 0.5, 0.5]], "relaxed_in": "r²SCAN", "starting_structure": "a calculated one from the Alexandria database"}, "ground_state": {"method": "r²SCAN", "program": "dft", "energy_above_hull_meV_per_atom": 69, "magnetic_order": "antiferromagnetic", "kind_of_order_is_decided_in_this_method": false}, "notes_on_the_results": {"notes": ["The plasma frequency is 5.07 eV in the ab plane and 3.32 along c, with a root mean square of 4.56. On their own k-mesh, these sums have 0.58 states per eV and atom at the Fermi level.", "The resistivity times λ is 9.24 × 10⁻¹⁶ Ω m² in the ab plane and 25.0 along c, with a harmonic mean of 11.7.", "The remaining notes are on the crystal's structure and ground state.", "The magnetic order is undecided, since the lowest states are too close to rank with confidence."]}, "run_times": {"this_property": ["r²SCAN single point with band energies, 8 runs (10 atoms, 576 k-points, spin-polarised): from 28 s (bands at 144 k-points) to 54 s (bands at 320 k-points) on 16 vCPUs (AMD EPYC), summing to 5.3 min.", "BoltzTraP2, band interpolation and Boltzmann transport, 4 runs (10 atoms, 16 bands): from 5 s (144 irreducible k-points) to 11 s (891 irreducible k-points) on 4 vCPUs (AMD EPYC), summing to 31 s.", "Together these used 87 vCPU-minutes."]}}